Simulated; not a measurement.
{"formula": "Ag8SiS6", "space_group": "Pna2_1", "property": "relaxed structure and ground state", "method": {"name": "r²SCAN", "program": "dft", "in_general": "The crystal is relaxed with density functional theory in a plane-wave PAW code, using r²SCAN, a meta-GGA functional, with spin. DFT starts from a learned potential's guess (PET-MAD or PET-OMat) where that lies near the starting structure, and from the starting structure too where the guess goes far. A few collinear magnetic orders are tried wherever a moment survives, and the relaxation keeps the starting symmetry unless such an order lowers it. All this is at 0 K, for perfectly ordered crystals, without zero-point energy, spin–orbit coupling, a Hubbard U or long-range dispersion forces."}, "values": {"volume_Å3_per_atom": 19.83, "density_g_per_cm3": 6.05, "formation_energy_eV_per_atom": -0.295, "cohesive_energy_eV_per_atom": 3.32, "band_gap_eV": 1.08, "least_direct_gap_eV": 1.08, "magnetic_order": "none"}, "structure": {"cell": {"a": 15.084, "b": 7.463, "c": 10.571}, "sites": [["Ag", "4a", 0.0125, 0.0155, 0], ["Ag", "4a", 0.0611, 0.2333, 0.2249], ["Ag", "4a", 0.0684, 0.5717, 0.9063], ["Ag", "4a", 0.0888, 0.607, 0.5813], ["Ag", "4a", 0.1325, 0.2682, 0.7569], ["Ag", "4a", 0.2243, 1.0028, 0.9708], ["Ag", "4a", 0.2308, 0.8765, 0.5767], ["Ag", "4a", 0.2404, 0.6299, 0.7915], ["Si", "4a", 0.1233, 0.732, 0.2378], ["S", "4a", 0.0075, 0.7275, 0.1214], ["S", "4a", 0.1137, 0.8259, 0.7559], ["S", "4a", 0.1214, 0.502, 0.3589], ["S", "4a", 0.1204, 0.269, -0.0058], ["S", "4a", 0.1275, 0.9642, 0.3579], ["S", "4a", 0.236, 0.728, 0.1166]], "relaxed_in": "r²SCAN", "starting_structure": "a measured one from the Crystallography Open Database", "before_relaxation": {"space_group": "Pna2_1", "cell": {"a": 15.024, "b": 7.428, "c": 10.533}, "sites": [["Ag", "4a", 0.0158, 0.0078, 0], ["Ag", "4a", 0.0637, 0.2269, 0.2363], ["Ag", "4a", 0.0714, 0.5629, 0.9174], ["Ag", "4a", 0.0784, 0.5937, 0.5898], ["Ag", "4a", 0.1269, 0.2193, 0.7771], ["Ag", "4a", 0.2237, 0.9933, 0.9751], ["Ag", "4a", 0.2279, 0.8862, 0.5801], ["Ag", "4a", 0.2399, 0.6138, 0.7905], ["Si", "4a", 0.1235, 0.7294, 0.2498], ["S", "4a", 0.01, 0.7291, 0.1302], ["S", "4a", 0.114, 0.811, 0.7609], ["S", "4a", 0.1222, 0.4943, 0.3654], ["S", "4a", 0.1227, 0.2663, 0.0009], ["S", "4a", 0.1277, 0.9569, 0.3667], ["S", "4a", 0.2358, 0.7335, 0.1281]]}}, "measured": ["Measured at an unlisted temperature: a = 15.024 Å, b = 7.428 Å and c = 10.533 Å (Zeitschrift für Naturforschung B 32, 373, 1977; COD 7209375). The relaxed volume is 1.2% larger. In the measured cell, the relaxed fractional coordinates put the farthest atom 0.40 Å from its measured place. One Ag atom's 2 nearest Ag in the measured crystal lie at a mean of 3.09 Å, and in the relaxed one the same atoms lie at a mean of 3.26 Å. Either the calculation or the measurement may be at fault, since published coordinates are often much less sure than the cell."], "notes_on_the_results": {"notes": ["Relaxed Ag₈SiS₆: space group Pna2_1, 60 atoms in the primitive cell, 19.83 Å³ per atom, 6.05 g/cm³", "Neighbours: Ag1 and Ag6 have 4 S (3 at 2.50 to 2.61 and 1 at 3.11 to 3.32 Å) and 3 Ag at 2.97 to 3.32 Å [AgS₄, with angles of 87 to 133°; more S from 3.51 Å]. Ag2 has 4 S at 2.61 to 2.69 Å and 4 Ag (2 at 2.97, 1 at 3.10 and 1 at 3.17 Å) [AgS₄ tetrahedron, angles 99 to 118°]. Ag3 has 4 S at 2.56 to 2.96 Å and 4 Ag at 2.90 to 3.29 Å. Ag4 has 3 S (1 at 2.49, 1 at 2.53 and 1 at 2.92 Å, the nearest two 150° apart) and 7 Ag at 2.94 to 3.32 Å [1 more S at 3.41 Å]. Ag5 has 4 S (3 at 2.49 to 2.55 and 1 at 3.31 Å) and 4 Ag at 2.93 to 3.31 Å. Ag7 has 4 S at 2.54 to 2.86 Å and 3 Ag (1 at 2.93, 1 at 2.94 and 1 at 3.08 Å) [AgS₄, with angles of 90 to 143°]. Ag8 has 2 S at 2.44 and 2.45 Å (171° apart) and 5 Ag at 2.90 to 3.19 Å. Si has 4 S (1 at 2.13, 2 at 2.14 and 1 at 2.15 Å) [SiS₄ tetrahedron]. S1 and S5 have 1 Si at 2.14 to 2.15 Å and 4 Ag at 2.45 to 2.92 Å. S2 has 8 Ag (5 at 2.44 to 2.69 and 3 at 3.11 to 3.32 Å). S3 has 1 Si at 2.14 Å and 4 Ag (3 at 2.53 to 2.62 and 1 at 2.96 Å). S4 has 6 Ag at 2.50 to 2.61 Å. S6 has 1 Si at 2.13 Å and 3 Ag (1 at 2.49, 1 at 2.57 and 1 at 2.70 Å). The shortest Ag–Si distance is 3.66 Å.", "DFT ends in this structure both from the starting structure and from a learned potential's guess.", "Formation energy: −0.295 eV per atom, from fcc Ag (space group Fm-3m), Si (space group Fd-3m) and orthorhombic S₈ (space group Fddd).", "Magnetism: no moments survive from a start with parallel spins.", "Band gap (r²SCAN): 1.08 eV, direct, at Γ."]}, "run_times": {"this_calculation": ["The learned potential PET-MAD, first guess at the structure, which DFT may not use (60 atoms): 17 s on 4 vCPUs (Intel Xeon).", "r²SCAN single point, 3 runs (60 atoms): from 45 s (36 k-points) to 53 s (12 k-points, spin-polarised) on 16 vCPUs (AMD EPYC), summing to 2.5 min.", "r²SCAN relaxation, 2 runs (60 atoms): 26 s (8 k-points, 5 steps) and 82 s (12 k-points, 7 steps) on 16 vCPUs.", "r²SCAN single point with band energies, 2 runs (60 atoms, 12 k-points): 63 s (bands at 28 k-points) and 3.4 min (bands at 11 k-points) on 16 vCPUs.", "Together these used 2.3 vCPU-hours."]}}